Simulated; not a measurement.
{"title": "Infrared bands before and after a step. Later ligand exchange, on Si(100)-(2×1), with one OH and one H on each dimer, and every OH on the same side of the row: first MoO₂Cl₂ binds at O–H and loses Cl as HCl; and in this step the grafted group loses Cl as HCl to another O–H", "sort": "later ligand exchange", "process": "Steps of this sort occur in a precursor's half-cycle of atomic layer deposition. These molecules and this surface are one of many combinations that were calculated for comparison, and need not be a working process.", "equation": "O–H* + O–MoO₂Cl* → (O)₂MoO₂* + HCl", "notation": "A star marks what is bound to the surface. The atoms before a grafted atom count the surface's hydrogens that its ligands have taken, and it may be bonded to more.", "surface": "Si(100)-(2×1), with one OH and one H on each dimer, and every OH on the same side of the row, carrying the product of O–H* + MoO₂Cl₂ → O–MoO₂Cl* + HCl. Its Mo atom is bonded to one O of the face's own", "molecules": ["MoO₂Cl₂, dichlorodioxomolybdenum", "HCl, hydrogen chloride"], "series": [{"series": "on several surfaces: first MoO₂Cl₂ binds at X–H and loses Cl as HCl; and in this step the grafted group loses Cl as HCl to another X–H", "what_changes": "the surface", "here": "Si(100)-(2×1), with one OH and one H on each dimer, and every OH on the same side of the row"}, {"series": "on Si(100)-(2×1), with one OH and one H on each dimer, and every OH on the same side of the row: MoO₂Cl₂ loses one Cl after another, the first as it arrives from the gas", "what_changes": "the number of ligands already lost", "here": 1}], "method": {"structures": "The slab was cut from the bulk crystal, with 7 atomic layers and an H-capped back. The lowest 2 layers and their H are held. The best arrangements from annealing with the learned potential PET-MAD-S were at most 0.01 eV lower in DFT. The cell has r²SCAN+rVV10's own lattice constants. A learned potential (or in a few steps a rule) proposed the step's product, and r²SCAN+rVV10 in our DFT code relaxed it and the surface before the step. Lower forms may exist. The periodic cell is 10.87 by 10.87 Å at 90°, with about 10 Å of vacuum along z. For this record each method relaxed all but the 32 held atoms again, in that same cell, by our quasi-Newton optimiser on VASP's forces, to 0.015 eV/Å unless a doubt says otherwise.", "dft": "Plane-wave PAW DFT in VASP 6.6.1, with a cutoff of 520 eV, a 2×2 mesh of k-points shifted from Γ by 0.5 and 0.5 of a step, Gaussian smearing of 0.01 eV, a dipole correction, and no spin unless a note says so. A value is r²SCAN+rVV10's unless it names another method.", "vibrations": "Each method's force constants are from central differences of its forces, at ±0.03 Å, or ±0.015 Å for an H on C, N, O, F or another H. Only the atoms whose positions are listed move: the added and the reacting groups, some other groups whose bond to H the step stretches, shortens or turns, and some of the atoms that hold them. The others are held in place, and atoms that a translation of the slab relates share their constants.", "bands": "A band gathers nearby modes with one assignment, and gives their summed intensity and their mean wavenumber, weighted by the intensities of r²SCAN+rVV10's modes. Another method's modes, and those with every moving H replaced by D, are matched by overlap, and left out where that is poor. Modes under 300 cm⁻¹ aren't given, nor the slab's own, nor most that are dark because like groups move out of phase. A band's coupling is the kinetic energy that the held neighbours would have as free masses, as a share of its own. It's stated from 4%, where the band is less sure, and the band is left out from 8%, or from 30% for a ligand's own motion. Some that are given still lie among the slab's own phonons, and would mix with them.", "assignments": "Our code makes the assignments, by each bond's share of the potential energy and the bends' kinetic energies. Shares are rough for bends, and for bonds in a ring or a bridge, so a name with a share under half is unsure too. “On” lists a group's bonded neighbours, and a dash says nothing of a bond's order. Symmetric and antisymmetric compare a bridge's bonds to like atoms, and otherwise the like bonds of the atom that is named first. A skeletal bend changes the directions of the named atom's bonds to heavy atoms. Its share is scaled down above 1100 cm⁻¹, where such motion is mostly recoil. A group is called hydrogen-bonded if its H points towards a C, N, O or F within 2.2 Å, and weakly so within 2.6 Å. Those limits are 2.3 and 2.9 Å for a heavier chalcogen or halogen, and 1.8 and 2.05 Å for a hydride. A force constant is the Cartesian one between the bond's two atoms, along the bond, and not a valence one.", "intensities": "An intensity is the usual double-harmonic one, per mole of cells, for only the named directions of the field. The normal one is from the slope of the whole cell's dipole, so it includes the slab's screening, and is that for a field in the vacuum. That slope is found from the forces in fields of ±0.1 V/Å. The in-plane one sums both directions, from PBEsol's Born charges by perturbation theory, with no dipole correction. These are rough on so few k-points, and what their sum misses zero by is taken off the slab's own heavy atoms. ", "anharmonicity": "“With anharmonicity” is an estimate for stretches of H, which takes each bond as a Morse oscillator whose exponent is from DFT's forces at ±0.06 Å, with one exponent for all of a carbon's H. It's rough for hydrogen-bonded groups."}, "known_errors": ["Against 31 measured bands of groups on semiconductors, r²SCAN+rVV10's wavenumbers (with anharmonicity for stretches of H, and otherwise harmonic) are a median 0.6% off, or 12 cm⁻¹, with 12 too high. 30 are within 6%, and the worst is 7% off. Of 23 differences of 20 cm⁻¹ or more between like bands, 23 have the right sign, and their median error is 30%. That passed our marks, which were a median of 2.5%, nine in ten within 6%, four signs in five, and differences to 50%.", "Intensities weren't checked on surfaces. In 21 measured bands of 8 small gases, r²SCAN+rVV10's are a median 18% off, and lie between 0.7 and 1.6 times the measured ones, which are themselves unsure by 10 to 20%.", "On 10 structures, letting one more shell of atoms move moved the bands above 1200 cm⁻¹ by a median of under 0.1% (at most 0.9%), and moved or split the lower ones by a median 0.7% (at most 7.4%). The former's intensities of over 10 km/mol changed by a median of under 1% (at most 87%).", "On 10 structures, a cutoff of 800 eV with finer grids (or on a metal a finer k-mesh and semicore shells) moved the bands above 1200 cm⁻¹ by a median 0.4% (at most 0.9%), and moved or split the lower ones by a median 0.2% (at most 2.1%). The former's intensities of over 10 km/mol changed by a median 3% (at most 25%).", "Wavenumbers are unscaled, and are for this one structure at rest, with its periodic images moving in phase. Overtones, Fermi resonances, line widths, temperature, other conformers and sites, and coupling to groups that are held are all left out."], "before_the_step": {"moving_atoms": "MoSi₅H₄O₅Cl", "modes_given": "18 of 48", "bands": [{"assignment": "O–H stretch of OH on Si", "at": "O73", "modes": 1, "harmonic_per_cm": {"r²SCAN+rVV10": 3789, "rev-vdW-DF2": 3659, "PBEsol": 3690}, "with_anharmonicity_per_cm": 3600, "harmonic_with_D_per_cm": 2759, "bond_Å": {"r²SCAN+rVV10": 0.963, "rev-vdW-DF2": 0.974, "PBEsol": 0.973}, "force_constant_eV_per_Å2": 49.3}, {"assignment": "O–H stretch of hydrogen-bonded OH on Si", "at": "O81", "modes": 1, "harmonic_per_cm": {"r²SCAN+rVV10": 3566, "rev-vdW-DF2": 3423, "PBEsol": 3246}, "with_anharmonicity_per_cm": 3337, "harmonic_with_D_per_cm": 2598, "bond_Å": {"r²SCAN+rVV10": 0.972, "rev-vdW-DF2": 0.984, "PBEsol": 0.995}, "force_constant_eV_per_Å2": 43.9, "hydrogen_bond": "1.87 Å from H to O"}, {"assignment": "Si–H stretch of SiH on three Si", "at": "Si53 Si54", "modes": 2, "harmonic_per_cm": {"r²SCAN+rVV10": 2158, "rev-vdW-DF2": 2087, "PBEsol": 2098}, "range_per_cm": [2153, 2162], "with_anharmonicity_per_cm": 2079, "harmonic_with_D_per_cm": 1552, "bond_Å": {"r²SCAN+rVV10": 1.493, "rev-vdW-DF2": 1.505, "PBEsol": 1.506}, "force_constant_eV_per_Å2": 16.1}, {"assignment": "symmetric Mo–O stretch of O on Mo", "at": "O86", "modes": 1, "harmonic_per_cm": {"r²SCAN+rVV10": 1006, "rev-vdW-DF2": 970, "PBEsol": 999}, "harmonic_with_D_per_cm": 1005, "bond_Å": {"r²SCAN+rVV10": 1.69, "rev-vdW-DF2": 1.703, "PBEsol": 1.691}, "force_constant_eV_per_Å2": 47.7}, {"assignment": "bend of OH on Si", "at": "O81", "modes": 1, "harmonic_per_cm": {"r²SCAN+rVV10": 976, "rev-vdW-DF2": 965, "PBEsol": 1009}, "harmonic_with_D_per_cm": 710}, {"assignment": "antisymmetric Mo–O stretch of O on Mo", "at": "O85", "modes": 1, "harmonic_per_cm": {"r²SCAN+rVV10": 962, "rev-vdW-DF2": 930, "PBEsol": 951}, "harmonic_with_D_per_cm": 962, "bond_Å": {"r²SCAN+rVV10": 1.699, "rev-vdW-DF2": 1.713, "PBEsol": 1.705}, "force_constant_eV_per_Å2": 46.4}, {"assignment": "bend of OH on Si", "at": "O73", "share_percent": 45, "mixed_with": "Si–O stretch of OH on Si (36%); motion of the slab's own bonds (19%)", "modes": 1, "harmonic_per_cm": {"r²SCAN+rVV10": 897, "rev-vdW-DF2": 874, "PBEsol": 871}}, {"assignment": "Mo–O stretch of O on Mo and Si", "at": "O83", "share_percent": 46, "mixed_with": "Si–O stretch of O on Mo and Si (39%)", "modes": 1, "harmonic_per_cm": {"r²SCAN+rVV10": 873, "rev-vdW-DF2": 836, "PBEsol": 901}, "harmonic_with_D_per_cm": 873, "bond_Å": {"r²SCAN+rVV10": 1.836, "rev-vdW-DF2": 1.842, "PBEsol": 1.83}, "force_constant_eV_per_Å2": 25.1}, {"assignment": "Si–O stretch of OH on Si", "at": "O73 O81", "share_percent": 73, "modes": 2, "harmonic_per_cm": {"r²SCAN+rVV10": 811, "rev-vdW-DF2": 781, "PBEsol": 788}, "range_per_cm": [809, 836], "harmonic_with_D_per_cm": 836, "bond_Å": {"r²SCAN+rVV10": 1.658, "rev-vdW-DF2": 1.675, "PBEsol": 1.665}, "force_constant_eV_per_Å2": 24.1}, {"assignment": "bend of SiH on three Si", "at": "Si53 Si54", "modes": 4, "harmonic_per_cm": {"r²SCAN+rVV10": 616, "rev-vdW-DF2": 589, "PBEsol": 578}, "range_per_cm": [598, 629], "harmonic_with_D_per_cm": 458, "normal_intensity_km_per_mol": {"r²SCAN+rVV10": 0.6, "rev-vdW-DF2": 0.7, "PBEsol": 0.4}}, {"assignment": "Si–O stretch of O on Mo and Si", "at": "O83", "share_percent": 50, "mixed_with": "Mo–O stretch of O on Mo and Si (36%)", "modes": 1, "harmonic_per_cm": {"r²SCAN+rVV10": 559, "rev-vdW-DF2": 534, "PBEsol": 494}, "harmonic_with_D_per_cm": 559, "normal_intensity_km_per_mol": {"r²SCAN+rVV10": 0.3, "rev-vdW-DF2": 0.3, "PBEsol": 3.0}, "in_plane_intensity_km_per_mol": {"PBEsol": 0.6}, "bond_Å": {"r²SCAN+rVV10": 1.696, "rev-vdW-DF2": 1.716, "PBEsol": 1.697}, "force_constant_eV_per_Å2": 15.5}, {"assignment": "torsion of OH on Si", "at": "O81", "modes": 1, "harmonic_per_cm": {"r²SCAN+rVV10": 546, "rev-vdW-DF2": 555, "PBEsol": 648}, "harmonic_with_D_per_cm": 395, "normal_intensity_km_per_mol": {"r²SCAN+rVV10": 1.5, "rev-vdW-DF2": 1.0, "PBEsol": 0.6}}, {"assignment": "Mo–Cl stretch of Cl on Mo", "at": "Cl87", "share_percent": 77, "mixed_with": "skeletal bend at Mo on Cl and three O (17%)", "modes": 1, "harmonic_per_cm": {"r²SCAN+rVV10": 449, "rev-vdW-DF2": 437, "PBEsol": 441}, "harmonic_with_D_per_cm": 456, "bond_Å": {"r²SCAN+rVV10": 2.255, "rev-vdW-DF2": 2.263, "PBEsol": 2.247}, "force_constant_eV_per_Å2": 16.8}], "positions_Å": "Si49 3.22 4.94 13.70; Si53 -3.23 -4.91 13.68; Si54 -0.50 -2.23 13.69; Si55 -2.26 -0.57 13.71; Si56 0.55 2.19 13.62; O73 2.70 5.37 15.22; H74 3.25 6.00 15.70; H79 -2.86 -5.22 15.10; H80 -0.14 -2.61 15.08; O81 -2.94 -0.40 15.22; H82 -2.43 0.01 15.94; O83 0.15 2.63 15.20; Mo84 -1.34 2.71 16.28; O85 -1.52 1.20 17.06; O86 -2.67 2.88 15.25; Cl87 -1.25 4.40 17.77"}, "after_the_step": {"moving_atoms": "MoSi₅H₃O₅", "modes_given": "16 of 42", "bands": [{"assignment": "O–H stretch of OH on Si", "at": "O81", "modes": 1, "harmonic_per_cm": {"r²SCAN+rVV10": 3797, "rev-vdW-DF2": 3665, "PBEsol": 3695}, "with_anharmonicity_per_cm": 3609, "harmonic_with_D_per_cm": 2765, "bond_Å": {"r²SCAN+rVV10": 0.962, "rev-vdW-DF2": 0.973, "PBEsol": 0.973}, "force_constant_eV_per_Å2": 49.5}, {"assignment": "Si–H stretch of SiH on three Si", "at": "Si53 Si54", "modes": 2, "harmonic_per_cm": {"r²SCAN+rVV10": 2178, "rev-vdW-DF2": 2103, "PBEsol": 2115}, "range_per_cm": [2174, 2181], "with_anharmonicity_per_cm": 2099, "harmonic_with_D_per_cm": 1567, "bond_Å": {"r²SCAN+rVV10": 1.489, "rev-vdW-DF2": 1.502, "PBEsol": 1.503}, "force_constant_eV_per_Å2": 16.4}, {"assignment": "Mo–O stretch of O on Mo", "at": "O85", "modes": 1, "harmonic_per_cm": {"r²SCAN+rVV10": 1018, "rev-vdW-DF2": 984, "PBEsol": 1000}, "harmonic_with_D_per_cm": 1018, "bond_Å": {"r²SCAN+rVV10": 1.685, "rev-vdW-DF2": 1.698, "PBEsol": 1.69}, "force_constant_eV_per_Å2": 50.5}, {"assignment": "antisymmetric Mo–O stretch of O on Mo", "at": "O86", "modes": 1, "harmonic_per_cm": {"r²SCAN+rVV10": 973, "rev-vdW-DF2": 937, "PBEsol": 947}, "harmonic_with_D_per_cm": 973, "bond_Å": {"r²SCAN+rVV10": 1.699, "rev-vdW-DF2": 1.714, "PBEsol": 1.707}, "force_constant_eV_per_Å2": 45.9}, {"assignment": "bend of OH on Si", "at": "O81", "share_percent": 63, "mixed_with": "Si–O stretch of OH on Si (21%); motion of the slab's own bonds (16%)", "modes": 1, "harmonic_per_cm": {"r²SCAN+rVV10": 883, "rev-vdW-DF2": 864, "PBEsol": 860}, "harmonic_with_D_per_cm": 647}, {"assignment": "Si–O stretch of O on Mo and Si", "at": "O73 O83", "share_percent": 64, "mixed_with": "symmetric Mo–O stretch of O on Mo and Si (27%)", "modes": 1, "harmonic_per_cm": {"r²SCAN+rVV10": 846, "rev-vdW-DF2": 805, "PBEsol": 816}, "harmonic_with_D_per_cm": 845, "bond_Å": {"r²SCAN+rVV10": 1.685, "rev-vdW-DF2": 1.704, "PBEsol": 1.698}, "force_constant_eV_per_Å2": 18.0}, {"assignment": "Si–O stretch of OH on Si", "at": "O81", "share_percent": 75, "modes": 1, "harmonic_per_cm": {"r²SCAN+rVV10": 802, "rev-vdW-DF2": 767, "PBEsol": 779}, "harmonic_with_D_per_cm": 814, "bond_Å": {"r²SCAN+rVV10": 1.67, "rev-vdW-DF2": 1.688, "PBEsol": 1.682}, "force_constant_eV_per_Å2": 23.0}, {"assignment": "Si–O stretch of O on Mo and Si", "at": "O73 O83", "share_percent": 72, "mixed_with": "antisymmetric Mo–O stretch of O on Mo and Si (27%)", "modes": 1, "harmonic_per_cm": {"r²SCAN+rVV10": 768, "rev-vdW-DF2": 729, "PBEsol": 742}, "harmonic_with_D_per_cm": 768, "normal_intensity_km_per_mol": {"r²SCAN+rVV10": 0.0, "rev-vdW-DF2": 0.0, "PBEsol": 0.0}, "bond_Å": {"r²SCAN+rVV10": 1.685, "rev-vdW-DF2": 1.704, "PBEsol": 1.698}, "force_constant_eV_per_Å2": 18.0}, {"assignment": "antisymmetric Mo–O stretch of O on Mo and Si", "at": "O73 O83", "share_percent": 45, "mixed_with": "Si–O stretch of O on Mo and Si (17%)", "modes": 1, "harmonic_per_cm": {"r²SCAN+rVV10": 627, "rev-vdW-DF2": 607, "PBEsol": 623}, "harmonic_with_D_per_cm": 627, "normal_intensity_km_per_mol": {"r²SCAN+rVV10": 0.2, "rev-vdW-DF2": 0.0, "PBEsol": 0.0}, "bond_Å": {"r²SCAN+rVV10": 1.887, "rev-vdW-DF2": 1.893, "PBEsol": 1.884}, "force_constant_eV_per_Å2": 19.9}, {"assignment": "bend of SiH on three Si", "at": "Si53 Si54", "modes": 4, "harmonic_per_cm": {"r²SCAN+rVV10": 616, "rev-vdW-DF2": 589, "PBEsol": 575}, "range_per_cm": [605, 627], "harmonic_with_D_per_cm": 455, "normal_intensity_km_per_mol": {"r²SCAN+rVV10": 0.6, "rev-vdW-DF2": 0.7, "PBEsol": 0.6}}, {"assignment": "symmetric Mo–O stretch of O on Mo and Si", "at": "O73 O83", "share_percent": 66, "mixed_with": "Si–O stretch of O on Mo and Si (29%)", "modes": 1, "harmonic_per_cm": {"r²SCAN+rVV10": 600, "rev-vdW-DF2": 580, "PBEsol": 596}, "harmonic_with_D_per_cm": 600, "normal_intensity_km_per_mol": {"r²SCAN+rVV10": 1.0, "rev-vdW-DF2": 1.9, "PBEsol": 1.6}, "bond_Å": {"r²SCAN+rVV10": 1.888, "rev-vdW-DF2": 1.894, "PBEsol": 1.885}, "force_constant_eV_per_Å2": 19.8}, {"assignment": "skeletal bend at Mo on four O", "at": "Mo84", "share_percent": 73, "mixed_with": "motion of the slab's own bonds (23%)", "coupling_percent": 8, "modes": 1, "harmonic_per_cm": {"r²SCAN+rVV10": 337, "rev-vdW-DF2": 324, "PBEsol": 328}, "harmonic_with_D_per_cm": 337, "normal_intensity_km_per_mol": {"r²SCAN+rVV10": 0.0, "rev-vdW-DF2": 0.0, "PBEsol": 0.0}, "in_plane_intensity_km_per_mol": {"PBEsol": 1.7}}], "positions_Å": "Si49 3.23 4.85 13.66; Si53 -3.23 -4.92 13.71; Si54 -0.51 -2.21 13.70; Si55 -2.25 -0.54 13.69; Si56 0.58 2.21 13.66; O73 2.66 4.98 15.24; H79 -2.91 -5.30 15.11; H80 -0.14 -2.52 15.11; O81 -2.88 -0.27 15.21; H82 -2.30 0.11 15.88; O83 0.42 2.77 15.24; Mo84 0.90 4.52 15.76; O85 0.74 4.67 17.42; O86 -0.17 5.61 15.01"}, "difference_spectrum": {"about": "r²SCAN+rVV10's harmonic spectrum of the moving groups alone, after the step less before, for a field along the normal, with Gaussian lines 20 cm⁻¹ wide at half height. These are its largest peaks above 1080 cm⁻¹ that come from the bands given, each as the km/mol of one line of the same height. A band that only shifts makes a loss beside a gain, though one of the two can be too low or too weak to be listed. Gases aren't included. Nor are any groups that were held, whose intensities can change by as much or more, as an adsorbate screens or turns them.", "peaks": [{"per_cm": 3800, "mostly": "O–H stretch of OH on Si"}, {"per_cm": 3782, "mostly": "O–H stretch of OH on Si"}, {"per_cm": 3566, "mostly": "O–H stretch of hydrogen-bonded OH on Si"}, {"per_cm": 2180, "mostly": "Si–H stretch of SiH on three Si"}, {"per_cm": 2158, "mostly": "Si–H stretch of SiH on three Si"}], "held_groups": "By PBEsol's forces in fields of ±0.1 V/Å, and with each bond as a local mode, the held bonds' stretches' summed normal intensity goes from 7 to 9 km/mol for 1 O–H and from 15 to 16 km/mol for 2 Si–H."}, "notes": ["In PBEsol's structure before the step, bonds point up to 59° away from their directions in r²SCAN+rVV10's (most of all Mo84–O86), so the two methods' values are for different conformers."], "run_times": ["r²SCAN+rVV10 relaxation in VASP, after a rough warm-up in PBEsol, 2 runs (85 to 87 atoms): 655 to 798 s each on 32 vCPUs (AMD EPYC).", "r²SCAN+rVV10 force constants and dipole derivatives by finite differences in VASP, after a rough warm-up in PBEsol, 13 runs (85 to 87 atoms): 963 to 8,228 s each on 32 vCPUs (AMD EPYC, Intel Xeon).", "r²SCAN+rVV10 forces in two fields along the normal in VASP, after a rough warm-up in PBEsol, 2 runs (85 to 87 atoms): 478 to 627 s each on 32 vCPUs (Intel Xeon).", "rev-vdW-DF2 relaxation in VASP, after a rough warm-up in PBEsol, 2 runs (85 to 87 atoms): 826 to 1,865 s each on 16 vCPUs (Intel Xeon).", "rev-vdW-DF2 force constants and dipole derivatives by finite differences in VASP, after a rough warm-up in PBEsol, 11 runs (85 to 87 atoms): 1,005 to 10,468 s each on 16 vCPUs (AMD EPYC, Intel Xeon).", "rev-vdW-DF2 forces in two fields along the normal in VASP, after a rough warm-up in PBEsol, 2 runs (85 to 87 atoms): 632 to 668 s each on 16 vCPUs (AMD EPYC).", "PBEsol relaxation in VASP, after a rough warm-up in PBEsol, 3 runs (85 to 87 atoms): 395 to 4,908 s each on 16 vCPUs (AMD EPYC).", "PBEsol force constants and dipole derivatives by finite differences in VASP, after a rough warm-up in PBEsol, 11 runs (85 to 87 atoms): 799 to 4,231 s each on 16 vCPUs (AMD EPYC, Intel Xeon).", "PBEsol Born charges by perturbation theory in VASP, after a rough warm-up in PBEsol, 2 runs (85 to 87 atoms): 2,370 to 2,966 s each on 16 vCPUs (AMD EPYC).", "PBEsol forces in two fields along the normal in VASP, after a rough warm-up in PBEsol, 2 runs (85 to 87 atoms): 470 to 528 s each on 16 vCPUs (AMD EPYC)."]}